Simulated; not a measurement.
{"formula": "Ta4MoSe10", "space_group": "Cm", "property": "Bader charges", "method": {"name": "r²SCAN+rVV10, with Bader's analysis of the density", "program": "our DFT code", "known_error": "In our tests on over 100 crystals, our DFT code's and VASP's mean charges of an element differed by 0.01 e in the median, and by about 0.3 e at most, in perchlorates, where our DFT code's match a calculation with all the electrons."}, "notes": ["Sites are numbered by element in the order of the structure's list, and are given only where an element's atoms differ by 0.05 e or more.", "A Bader charge is not an oxidation state: in a salt it's usually smaller, and in an alloy it also counts how the atoms share the space.", "Our own script averages the atoms' charges, and gives any maximum of the density on a bond between two like atoms of a non-metal or metalloid to those atoms.", "Electrons between the atoms, as in an electride, count as an atom's unless the density has a maximum there.", "The values leave out spin–orbit coupling.", "The remaining notes are on the crystal's structure and ground state.", "The magnetic orders were compared without spin–orbit coupling, which is strong on Ta, and can change which is lowest.", "r²SCAN+rVV10 can give a metal moments that are too large, or that the real one lacks, and can choose the wrong order."], "caution": "The crystal's structure or ground state is in some doubt; see the notes after the results.", "values": {"mean_charges_e": {"Ta": 1.66, "Mo": 0.97, "Se": -0.76}, "charges_of_unlike_sites_e": {"Ta1": 1.64, "Ta2": 1.66, "Ta3": 1.69, "Ta4": 1.65, "Se1": -0.63, "Se2": -0.82, "Se3": -0.82, "Se4": -0.82, "Se5": -0.82, "Se6": -0.73, "Se7": -0.73, "Se8": -0.82, "Se9": -0.82, "Se10": -0.63}, "mean_basin_volumes_Å3": {"Ta": 13.7, "Mo": 14.7, "Se": 25.9}}, "structure": {"cell": {"a": 18.92, "b": 3.425, "c": 10.226, "beta": 97.54}, "sites": [["Ta", "2a", 0, 0, 0], ["Ta", "2a", 0.1911, 0, 0.6187], ["Ta", "2a", 0.3942, 0, 0.2101], ["Ta", "2a", 0.7934, 0, 0.4131], ["Mo", "2a", 0.5932, 0, 0.8148], ["Se", "2a", 0.1328, 0, 0.9966], ["Se", "2a", 0.1907, 0, 0.3626], ["Se", "2a", 0.328, 0, 0.6012], ["Se", "2a", 0.3947, 0, 0.9584], ["Se", "2a", 0.5292, 0, 0.1934], ["Se", "2a", 0.5905, 0, 0.5633], ["Se", "2a", 0.7278, 0, 0.8028], ["Se", "2a", 0.7916, 0, 0.1583], ["Se", "2a", 0.9295, 0, 0.3979], ["Se", "2a", 0.9934, 0, 0.7527]], "relaxed_in": "r²SCAN+rVV10", "starting_structure": "a calculated one from the Alexandria database"}, "ground_state": {"method": "r²SCAN+rVV10", "program": "our DFT code", "energy_above_hull_meV_per_atom": 3, "magnetic_order": "ferromagnetic", "kind_of_order_is_decided_in_this_method": false}, "notes_on_the_results": {"notes": ["The remaining notes are on the crystal's structure and ground state.", "The magnetic order is undecided, since the lowest states are too close to rank with confidence."]}, "run_times": {"this_property": ["Our DFT code, r²SCAN+rVV10 single point with Bader charges (15 atoms, 320 k-points, spin-polarised): 4.5 min on 16 vCPUs (AMD EPYC)."]}}